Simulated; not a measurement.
{"formula": "MnNi12Ge3", "space_group": "P4/mmm", "property": "relaxed structure and formation energy", "method": {"name": "r²SCAN", "program": "dft", "known_error": "On magnetic metals in our tests, it missed measured formation enthalpies by 0.08 eV per atom and volumes by 2% on average. Its competing phases and elements may have used any of our builds. Put on one zero, their energies agreed within 0.13 meV per atom in nine of ten, but about one magnetic run in fifty ended in another state."}, "notes": ["A learned potential took the relaxation's first steps, and DFT finished it. No distortion of lower symmetry was looked for, except any that an order of spins or orbitals brings, so the crystal may be unstable against one.", "The hull is built from a list of measured and predicted phases of these elements, in the same method. Most of those were relaxed by a learned potential and then loosely by DFT, which in a few left the potential's cell as it was.", "In our tests the cohesive energies of 22 transition metals missed by 0.4 eV per atom on average, and a compound carries its elements' errors in proportion.", "The states at the Fermi level are averaged over about 0.1 eV.", "A label such as Ni1 counts that element's sites, in the structure's order.", "The formation energy is relative to antiferromagnetic δ-Mn (lower in r²SCAN than its usual form), ferromagnetic fcc Ni and diamond Ge.", "Our list of phases has no other structure of this formula, so none was compared.", "r²SCAN can give a metal moments that are too large, or that the real one lacks, and can choose the wrong order."], "caution": "Some of these results are doubtful; see the notes after them.", "structure": {"cell": {"a": 3.541, "c": 14.15}, "sites": [["Mn", "1a", 0, 0, 0], ["Ni", "1c", 0.5, 0.5, 0], ["Ni", "1d", 0.5, 0.5, 0.5], ["Ni", "2h", 0.5, 0.5, 0.252], ["Ni", "4i", 0, 0.5, 0.1259], ["Ni", "4i", 0, 0.5, 0.3751], ["Ge", "1b", 0, 0, 0.5], ["Ge", "2g", 0, 0, 0.249]], "relaxed_in": "r²SCAN", "before_relaxation": {"source": "a calculated one from the Alexandria database", "space_group": "P4/mmm", "cell": {"a": 3.582, "c": 14.236}, "sites": [["Mn", "1a", 0, 0, 0], ["Ni", "1c", 0.5, 0.5, 0], ["Ni", "1d", 0.5, 0.5, 0.5], ["Ni", "2h", 0.5, 0.5, 0.2503], ["Ni", "4i", 0, 0.5, 0.1245], ["Ni", "4i", 0, 0.5, 0.3746], ["Ge", "1b", 0, 0, 0.5], ["Ge", "2g", 0, 0, 0.2483]]}}, "values": {"formation_energy_eV_per_atom": -0.222, "energy_above_hull_meV_per_atom": 12, "cohesive_energy_eV_per_atom": 4.64, "band_gap_eV": 0.0, "states_at_fermi_level_per_eV_per_atom": 0.61, "unenhanced_sommerfeld_coefficient_mJ_per_K2_per_mol_of_atoms": 1.44, "density_g_per_cm3": 9.15, "volume_Å3_per_atom": 11.09, "magnetic_order": "ferromagnetic", "kind_of_order_is_decided_in_this_method": false, "net_moment_μB_per_formula_unit": 7.2, "dimensions_of_bonding": 3, "is_polar": false, "nearest_neighbours_Å": {"Ni–Ge": 2.48, "Ni–Ni": 2.48, "Mn–Ni": 2.5}, "neighbours": {"Mn": "12 Ni (4 at 2.50 and 8 at 2.51 Å) [cuboctahedron]", "Ni1": "4 Mn at 2.50 Å and 8 Ni at 2.51 Å [cuboctahedron]", "Ni2, Ni3 and Ni5": "8 Ni at 2.48 to 2.51 Å and 4 Ge at 2.50 to 2.51 Å [cuboctahedron]", "Ni4": "2 Ge at 2.48 Å, 8 Ni (4 at 2.50 and 4 at 2.51 Å) and 2 Mn at 2.51 Å [cuboctahedron]", "Ge1 and Ge2": "12 Ni at 2.48 to 2.51 Å [cuboctahedron]"}, "shortest_distances_of_other_pairs_Å": {"Mn–Ge": 3.52, "Mn–Mn": 3.54, "Ge–Ge": 3.54}, "lowest_mixture_of_other_formulas": [{"formula": "Ni3Ge", "space_group": "Pm-3m", "share_of_atoms": 0.75, "formation_energy_eV_per_atom": -0.244, "structure_is_from": "the Materials Project"}, {"formula": "MnNi3", "space_group": "Pm-3m", "share_of_atoms": 0.25, "formation_energy_eV_per_atom": -0.203, "structure_is_from": "the Materials Project"}], "energy_above_that_mixture_meV_per_atom": 12}, "notes_on_the_results": {"notes": ["The relaxed crystal is itself among the listed phases, one from Alexandria.", "The magnetic order is undecided, since the lowest states are too close to rank with confidence."]}, "run_times": {"relaxation_and_ground_state": ["The learned potential PET-OMat, first guess at the structure, which DFT may not use (16 atoms): 10 s on 4 vCPUs (AMD EPYC).", "r²SCAN single point, 3 runs (16 atoms, spin-polarised): from 40 s (50 k-points) to 56 s (256 k-points, light settings) on 4 vCPUs (Intel Xeon), summing to 2.3 min.", "r²SCAN single point, 10 runs (spin-polarised): from 28 s (16 atoms, 1,176 k-points) to 2.5 min (64 atoms, 64 k-points, light settings) on 16 vCPUs, summing to 13 min.", "r²SCAN relaxation (16 atoms, 256 k-points, spin-polarised, 5 steps): 61 s on 16 vCPUs (Intel Xeon).", "r²SCAN single point with band energies (16 atoms, 1,352 k-points, bands at 141 k-points, spin-polarised): 74 s on 16 vCPUs (Intel Xeon).", "Together these used 4.1 vCPU-hours."]}}